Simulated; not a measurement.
{"formula": "HgPtBr5", "space_group": "C2/c", "property": "relaxed structure and formation energy", "method": {"name": "r²SCAN+rVV10", "program": "dft"}, "notes": ["The values with spin–orbit coupling rest on a further run, with no atom moved. All the others leave it out.", "The hull is built from a list of measured and predicted phases of these elements, in the same method. Most of those were relaxed by a learned potential and then loosely by DFT, which in a few left the potential's cell as it was.", "In our tests the cohesive energies of 22 transition metals missed by 0.4 eV per atom on average, and a compound carries its elements' errors in proportion.", "A label such as Br1 counts that element's sites, in the structure's order.", "Our list of phases has no other structure of this formula, so none was compared."], "caution": "Some of these results are doubtful; see the notes after them.", "structure": {"cell": {"a": 9.845, "b": 8.62, "c": 10.106, "beta": 113.1}, "sites": [["Hg", "4e", 0, 0.0706, 0.25], ["Pt", "4c", 0.25, 0.25, 0], ["Br", "4e", 0, 0.7423, 0.25], ["Br", "8f", 0.0989, 0.3221, 0.1346], ["Br", "8f", 0.2051, -0.0277, 0.0187]], "relaxed_in": "r²SCAN+rVV10", "before_relaxation": {"source": "a calculated one from the Alexandria database", "space_group": "C2/c", "cell": {"a": 10.047, "b": 9.879, "c": 10.002, "beta": 113.58}, "sites": [["Hg", "4e", 0, 0.0471, 0.25], ["Pt", "4c", 0.25, 0.25, 0], ["Br", "4e", 0, 0.7581, 0.25], ["Br", "8f", 0.1031, 0.2779, 0.1478], ["Br", "8f", 0.234, 0.0001, 0.0113]]}}, "values": {"formation_energy_eV_per_atom": -0.392, "energy_above_hull_meV_per_atom": 24, "cohesive_energy_eV_per_atom": 2.43, "band_gap_eV": 0.0, "states_at_fermi_level_per_eV_per_atom": 0.06, "unenhanced_sommerfeld_coefficient_mJ_per_K2_per_mol_of_atoms": 0.15, "density_g_per_cm3": 6.7, "volume_Å3_per_atom": 28.17, "magnetic_order": "none", "formation_energy_with_spin_orbit_eV_per_atom": -0.384, "band_gap_with_spin_orbit_eV": 0.0, "states_at_fermi_level_with_spin_orbit_per_eV_per_atom": 0.06, "dimensions_of_bonding": 3, "is_polar": false, "nearest_neighbours_Å": {"Pt–Br": 2.45, "Hg–Br": 2.7}, "neighbours": {"Hg": "5 Br (2 at 2.70, 2 at 2.81 and 1 at 2.83 Å)", "Pt": "6 Br (2 at 2.45, 2 at 2.46 and 2 at 2.75 Å)", "Br1": "2 Pt at 2.75 Å and 1 Hg at 2.83 Å", "Br2": "1 Pt at 2.46 Å and 1 Hg at 2.81 Å (Pt–Br–Hg 115°)", "Br3": "1 Pt at 2.45 Å and 1 Hg at 2.70 Å (Pt–Br–Hg 98°)"}, "shortest_distances_of_other_pairs_Å": {"Hg–Pt": 3.9}, "lowest_mixture_of_other_formulas": [{"formula": "PtBr3", "space_group": "R-3", "share_of_atoms": 0.571, "formation_energy_eV_per_atom": -0.322, "structure_is_from": "the Materials Project"}, {"formula": "HgBr2", "space_group": "Cmc2_1", "share_of_atoms": 0.429, "formation_energy_eV_per_atom": -0.542, "structure_is_from": "the Materials Project"}], "energy_above_that_mixture_meV_per_atom": 24}, "notes_on_the_results": {"notes": ["DFT reaches this structure both by itself and after a learned potential has taken the relaxation's first steps. No distortion of lower symmetry was looked for, except any that an order of spins or orbitals brings, so the crystal may be unstable against one.", "The states at the Fermi level are averaged over about 0.1 eV. Its bands overlap so little that this average may be what gives it most of them, so they and the Sommerfeld coefficient are only rough.", "The crystal's relaxation moved far from the starting structure.", "Through its 5 Br, Hg shares edges with 2 Pt, and corners with 2 Pt. Through its 6 Br, Pt shares edges with 2 Hg, and corners with 2 Hg and 2 Pt (Pt–Br–Pt 177°).", "The formation energy is relative to solid Hg, fcc Pt and solid Br₂.", "No lower state came from starting with parallel or opposed spins.", "It has no gap, as the valence and conduction bands overlap, by at least 0.13 eV.", "With spin–orbit coupling it has no gap, as the valence and conduction bands overlap by at least 0.12 eV. Without it there is none, as they overlap by at least 0.13 eV. The two overlaps come from different k-points, so a change in them needn't all be the coupling's.", "Its bands, in r²SCAN+rVV10, touch or overlap only slightly, and that functional can close a real gap."], "on_the_method": {"known_error": "On compounds with a large volume per atom in our tests, it missed measured formation enthalpies by 0.06 eV per atom and volumes by 1.7% on average. Its competing phases and elements may have used any of our builds. Put on one zero, their energies agreed within 0.13 meV per atom in nine of ten, but about one magnetic run in fifty ended in another state."}}, "run_times": {"relaxation_and_ground_state": ["The learned potential PET-MAD, first guess at the structure, which DFT may not use (14 atoms): 11 s on 4 vCPUs (AMD EPYC).", "r²SCAN+rVV10 single point, 9 runs: from 4 s (14 atoms, 50 k-points, spin-polarised, light settings) to 17 s (14 atoms, 240 k-points) on 16 vCPUs, summing to 94 s.", "r²SCAN+rVV10 single point, 2 runs (14 atoms, light settings): 25 s (50 k-points) and 25 s (60 k-points) on 4 vCPUs (Intel Xeon).", "r²SCAN+rVV10 relaxation, 3 runs (14 atoms): from 4 s (36 k-points, 2 steps) to 26 s (96 k-points, 7 steps) on 16 vCPUs, summing to 40 s.", "r²SCAN+rVV10 single point with band energies, 3 runs (14 atoms, 128 k-points): from 17 s (bands at 24 k-points) to 36 s (bands at 150 k-points) on 16 vCPUs (Intel Xeon), summing to 77 s.", "r²SCAN+rVV10 single point with density of states (14 atoms, 50 k-points, 400-point k-mesh for the density of states): 7 s on 16 vCPUs (AMD EPYC).", "r²SCAN+rVV10+SOC single point with density of states (14 atoms, 50 k-points, 400-point k-mesh for the density of states): 60 s on 16 vCPUs (Intel Xeon).", "r²SCAN+rVV10+SOC single point with band energies (14 atoms, 50 k-points, bands at 11 k-points): 30 s on 16 vCPUs (Intel Xeon).", "Together these used 86 vCPU-minutes."]}}